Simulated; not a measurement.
{"formula": "Np2SnCl8", "space_group": "C2/m", "property": "refractive index and optical absorption", "method": {"name": "r²SCAN+rVV10 by independent particles, moved to HSE06's gap, without excitons, local fields, phonons or spin–orbit coupling", "program": "dft", "known_error": "We have no test on magnets, and in our tests on 54 other crystals with direct gaps over 1.2 eV, it missed the refractive index measured below the gap by 3% on average."}, "notes": ["In a magnet one shift for all transitions is crude, and those within an ion's own shell, which colour many such crystals, are missing. Local fields would lower the index and the absorption most for light polarised perpendicular to its layers. In our tests on four layered semiconductors, that index less the one within the layers was 0.2 to 0.6 too high, so a large birefringence may be half the real one, and a small one many times too small or of the wrong sign. With Np, spin–orbit coupling could lower the edge by anything from almost nothing to about 1.2 eV, and no value from this spectrum is corrected for that. If p, d or f levels of Np form a band edge, spin–orbit coupling mixes them, which can brighten a weak or forbidden transition, though not one that parity forbids, and can shrink the spread between polarisations. r²SCAN+rVV10 misplaces the f levels of Np, so the transitions from or to them are unreliable.", "Spin–orbit coupling, which is left out, splits a partly filled f shell, and may change the gap and this spectrum markedly.", "The onsets share the error of HSE06's gap. We have no test on such magnets, and in our tests on four magnetic dioxides of actinides HSE06 missed the measured gap by 0.3 eV on average.", "Coordinates of k are in the reciprocal axes of the conventional cell.", "The remaining notes are on the crystal's structure and ground state.", "A partly filled 5f shell has several states in r²SCAN, and a calculation can end in one that is up to 0.1 eV per atom above the lowest, with another gap and another ranking of the magnetic orders.", "The ground state's moments on neptunium are the spins alone, without the orbital moments that spin–orbit coupling brings. The real moments on neptunium, and their order, may be quite different, or they may vanish.", "r²SCAN puts the filled 5f levels of neptunium too high and the empty ones too low, so the real gap may be much wider than r²SCAN's, as it was by 1.5 to 2 eV in our tests of three dioxides.", "With spin–orbit coupling a gap in r²SCAN+rVV10 is usually too narrow, so it needn't be nearer the real one than the gap without.", "r²SCAN+rVV10 can choose the wrong magnetic order, or give one to a crystal that really has none."], "caution": "The crystal's structure or ground state is in some doubt; see the notes after the results.", "structure": {"cell": {"a": 20.125, "b": 4.078, "c": 7.14, "beta": 88.08}, "sites": [["Np", "4i", 0.3378, 0, 0.6662], ["Sn", "2a", 0, 0, 0], ["Cl", "4i", 0.1087, 0, 0.5522], ["Cl", "4i", 0.1429, 0, 0.05], ["Cl", "4i", 0.2661, 0, 0.3164], ["Cl", "4i", 0.4785, 0, 0.7391]], "relaxed_in": "r²SCAN+rVV10", "starting_structure": "a calculated one from the Alexandria database"}, "values": {"refractive_index_at_long_wavelengths": 2.0, "electronic_permittivity": 3.98, "refractive_index_at_589_nm": 2.06, "refractive_index_at_589_nm_by_polarisation": {"at 40° from c": 1.94, "at 38° from a": 2.09, "along b": 2.13}, "birefringence_at_long_wavelengths": 0.157, "birefringence_at_589_nm": 0.189, "abbe_number": 20, "onset_of_direct_absorption_at_1_per_μm_eV": 3.13, "onset_above_band_gap_eV": 0.11, "onset_of_direct_absorption_at_10_per_μm_eV": 4.59, "direct_absorption_at_589_nm_per_μm": 0, "efficiency_of_an_ideal_solar_cell_0.5_μm_thick_by_direct_absorption_percent": 2.9}, "ground_state": {"method": "r²SCAN+rVV10", "program": "dft", "energy_above_hull_meV_per_atom": 67, "magnetic_order": "ferromagnetic", "kind_of_order_is_decided_in_this_method": false}, "notes_on_the_results": {"notes": ["Every transition is moved up by 1.36 eV, which makes the least direct gap 3.13 eV, as in HSE06. The band gap in HSE06 is 3.02 eV, and without phonons nothing is absorbed between the two.", "The transition across r²SCAN+rVV10's least direct gap, at a point near k = (0.62, 0.03, 0.25), is weak: its Kane energy 2|p|²/m is 0.04 eV, as a mean over polarisations. The first transition at that point whose mean Kane energy is 1 eV or more lies 2.25 eV higher.", "Some polarisation reaches 1 per μm at 3.13 eV, and at 3.30 eV all of them do, a spread of 0.17 eV. The first polarisation lies along b and the last at 11° from a, 90° apart.", "Up to 10 eV, the mean ε₂, smoothed by 0.1 eV, has 6 peaks, of which the lowest in energy and the most prominent are 0.62 at 3.4 eV, 2.3 at 5.5 eV, 4.1 at 6.5 eV and 4.4 at 7.2 eV.", "Sunlight (AM1.5G) offers 1.7 mA/cm² above the band gap of 3.02 eV, of which a film 500 nm thick on a mirror, with no reflection at its front, absorbs 1.2 by direct transitions. With only the radiative loss of a perfect absorber with that gap, a film's efficiency would be 2.9%.", "The remaining notes are on the crystal's structure and ground state.", "The magnetic order is undecided, since the lowest states are too close to rank with confidence.", "The gap depends on the order: in r²SCAN+rVV10 and on the same k-points, another state, with opposed spins and no net moment, has a gap that is 0.16 eV wider."]}, "run_times": {"this_property": ["HSE06 single point with band energies, 2 runs (11 atoms, 25 k-points, bands at 9 k-points, spin-polarised): 5.7 to 8.9 min each on 16 vCPUs (Intel Xeon).", "PBEsol+U single point, 2 runs (11 atoms, 10 k-points, spin-polarised): 13 to 24 s each on 4 vCPUs (Intel Xeon).", "PBEsol+U search for the lowest filling of the orbitals (11 atoms, 10 k-points, spin-polarised, light settings): 37 s on 4 vCPUs (Intel Xeon).", "r²SCAN+rVV10 single point with independent-particle optics, 2 runs (11 atoms, 144 k-points, spin-polarised): 76 s (1 k-point for the optics, 45 empty bands) and 7.6 min (77 empty bands, k·p interpolation between the k-points) on 16 vCPUs (Intel Xeon).", "Together these used 6.4 vCPU-hours."]}}